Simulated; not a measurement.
{"formula": "K2Cu(SO4)Cl2", "space_group": "Pnma", "property": "lattice thermal conductivity", "of": {"temperature_K": 300}, "method": {"name": "the phonons' Boltzmann equation with three-phonon, four-phonon and isotope scattering but none by spins, and wave-like tunnelling between branches, on forces from r²SCAN", "program": "The DFT code, phono3py 4.13 and FourPhonon 1.3, with our own scripts for the force constants", "known_error": "In our tests near 300 K, some in PBEsol, crystals that were too anharmonic for this method or had imaginary modes came out at 0.3 to 4 times the measured value."}, "notes": ["The forces are those of the ferromagnetic state that was calculated, at 0 K. Heat that the spins carry is left out, and so is their scattering of phonons. That scattering would lower the lattice's part, above all where the spins are disordered. In our test at 300 K, MnF₂, MnO and MnTe, and NiO and Fe₂O₃ with a U, came out at 0.7 to 1.4 times their measured conductivities, but Cr₂O₃ at 3.4 times.", "An element's sites are numbered in the order in which the structure lists them.", "Wavevectors q are in the reciprocal axes of the conventional cell.", "The remaining notes are on the crystal's structure and ground state.", "r²SCAN can choose the wrong magnetic order, or give one to a crystal that really has none."], "caution": "Some of these results are doubtful; see the notes after them.", "structure": {"cell": {"a": 7.739, "b": 6.073, "c": 16.37}, "sites": [["K", "4c", 0.1173, 0.25, 0.2138], ["K", "4c", 0.1187, 0.25, 0.5949], ["Cu", "4c", 0.1199, 0.25, 0.9607], ["S", "4c", 0.1294, 0.25, 0.8017], ["Cl", "4c", 0.3389, 0.25, 0.0509], ["Cl", "4c", 0.3982, 0.25, 0.4521], ["O", "4c", 0.2758, 0.25, 0.8626], ["O", "4c", 0.4734, 0.25, 0.6425], ["O", "8d", 0.1325, 0.0516, 0.7511]], "relaxed_in": "r²SCAN", "starting_structure": "a measured one from the Crystallography Open Database"}, "values": {"conductivity_W_per_m_K": null}, "ground_state": {"method": "r²SCAN", "program": "dft", "energy_above_hull_meV_per_atom": 0, "magnetic_order": "ferromagnetic", "kind_of_order_is_decided_in_this_method": false}, "notes_on_the_results": {"notes": ["The conductivity isn't settled, since the calculation gives its phonons a mean width of 9.7% of their frequencies, which is too wide for the method, whose limit is 8%. That width may be the method's error, since the crystal has stiff bonds, with phonons up to 1231 cm⁻¹, and where such bonds swing, as in a molecular ion, this method can overstate four-phonon scattering. Without four-phonon scattering, whose calculated rates are unsure once they are so high, the mean width would be 4.1%. The fitted force constants give no imaginary phonon.", "The solution itself came to 0.63 W/(m K), as a mean over directions. That and the figures below may be far off, and count as no values. In our tests, crystals that were too anharmonic mostly came out at 0.4 to 0.9 times their measured conductivities, but CuI at 4 times. The force constants were fitted to the forces in 36 randomly displaced supercells, with Born charges found by perturbation theory with PBEsol+U, on the crystal as relaxed in that, with a U of 7 eV on Cu.", "By direction, the solution came to 0.54 W/(m K) along a, 0.67 along b and 0.67 along c.", "The heat capacity is 1.69 MJ/(m³ K). In displacements as large as classical thermal motion's, the cubic forces are 15% of the harmonic ones. The strongest bonds set that figure, which says little of a loosely held atom. Over all the modes, most of which carry little heat, the phonons' widths are on average 9.7% of their frequencies, and would be 4.1% without four-phonon scattering. Four-phonon collisions make 36% of the scattering of those that carry the heat.", "Half of the heat is carried by phonons below 32 cm⁻¹, and nine tenths below 111, in a spectrum that reaches 1231 and whose widest gap runs from 648 to 952. Half is carried by free paths of over 7.0 nm, in modes that hold 0.75% of the heat capacity. Half is carried by phonons that are faster than 1.7 km/s, and half by those that live longer than 3.3 ps. These medians follow whichever modes still carry the heat, so more scattering can raise them.", "By frequency, in steps of 20 cm⁻¹ from zero, the shares of the heat are 20, 46, 9, 7, 5, 3, 2, 1 and 1%, with 4% above 180. By branch, counted from the lowest at each wavevector, the first 6 carry 24, 19, 14, 5, 6 and 1%, and the other 114 together 31%.", "These are the 8 modes with the largest shares of the heat on this mesh of 105 wavevectors, each with its number of equivalent wavevectors, its frequency, speed and lifetime, and their joint share: branch 1 at q = (0, 1/7, 0), ×2, 13 cm⁻¹, 1.8 km/s, 33 ps, 5.7%; branch 2 at q = (0, 0, 1/3), ×2, 13 cm⁻¹, 1.9 km/s, 19 ps, 3.6%; branch 5 at q = (1/5, 0, 1/3), ×4, 38 cm⁻¹, 3.2 km/s, 3.2 ps, 3.3%; branch 3 at q = (0, 0, 1/3), ×2, 24 cm⁻¹, 3.4 km/s, 5.7 ps, 3.3%; branch 2 at q = (1/5, 0, 1/3), ×4, 24 cm⁻¹, 2.2 km/s, 6.5 ps, 3.0%; branch 3 at q = (1/5, 0, 0), ×2, 32 cm⁻¹, 3.4 km/s, 4.1 ps, 3.0%; branch 1 at q = (1/5, 0, 1/3), ×4, 20 cm⁻¹, 1.7 km/s, 9.8 ps, 3.0%; branch 1 at q = (0, 1/7, 1/3), ×4, 17 cm⁻¹, 1.7 km/s, 9.3 ps, 2.6%. The modes nearest Γ also stand for the longer waves that the mesh misses, so their shares, and those of the lowest frequencies, depend on the mesh. The four-phonon rates are sampled at random, so the lifetime and share of a mode that is scattered mostly that way can be far off.", "It would be 46% higher without four-phonon scattering, 1% higher with one isotope of each element, and the same by relaxation times, which treat every collision as resisting the flow. Tunnelling between modes gives 46% of it, or 0.29 W/(m K), which is left out of the shares of the heat above. Our own correction for the longest sound waves, which phono3py's mesh samples poorly, gives 10% of the conductivity. In grains of 100 nm, whose walls scatter every phonon, it is 0.59 W/(m K), or 94% as much. That includes 0.29 W/(m K) of tunnelling, which was calculated again with the walls' scattering added to the modes' widths. Of the heat in those grains, tunnelling aside, half is carried below 34 cm⁻¹ and nine tenths below 116, and the lowest three branches carry 53%. With tunnelling, the conductivity within such a grain is 0.51 W/(m K) along a, 0.63 along b and 0.63 along c. Tunnelling isn't calculated again for the mean values without four-phonon scattering and with one isotope of each element, but is held at 0.29 W/(m K).", "By the fitted force constants, the lowest optical mode at Γ is 32 cm⁻¹, moving the atoms mostly along b, with 58% of its kinetic energy on Cu, 16% on O and 12% on Cl (11% on Cl1); and the lowest mode of the waves that double the cell, at q = (0, 0, 1/2), is 18 cm⁻¹, moving the atoms mostly along b, with 24% of its kinetic energy on K (12% on K2 and 12% on K1), 24% on Cu, 22% on Cl (11% on Cl1 and 10% on Cl2) and 21% on O. Under 40 cm⁻¹ the fit can be off by tens of cm⁻¹, and can hide a weak instability. A mode can be low because its atoms are heavy, so these shares needn't show which atom is held most loosely.", "At 300 K its phonons are strongly damped. Heat then also shifts their frequencies, which is left out, and can change the value by a third or more. The widths and the four-phonon share may be too high, and the conductivity too low, since the crystal has stiff bonds, with phonons up to 1231 cm⁻¹, and where such bonds swing, as in a molecular ion, this method can overstate four-phonon scattering.", "A separate calculation of its harmonic spectrum, by frozen waves, found no imaginary mode at its own wavevectors.", "The remaining notes are on the crystal's structure and ground state.", "The magnetic order is undecided, since the lowest states are too close to rank with confidence.", "The gap depends on the order: in r²SCAN and on the same k-points, another state, with opposed spins and no net moment, has a gap that is 0.09 eV wider.", "Without a U, the gap in r²SCAN of a compound with moments on an open d shell can be several times too narrow."]}, "run_times": {"this_property": ["Drawing of randomly displaced supercells: 3 s on 4 vCPUs (AMD EPYC).", "r²SCAN single point, 40 runs (spin-polarised): from 25 s (160 atoms, 2 k-points) to 4.2 min (200 atoms, 2×2×2 k-mesh) on 16 vCPUs, summing to 59 min.", "PBEsol+U single point, 2 runs (40 atoms, 12 k-points, spin-polarised): 28 s each on 4 vCPUs (AMD EPYC).", "PBEsol+U single point (40 atoms, 60 k-points, spin-polarised): 31 s on 16 vCPUs (AMD EPYC).", "PBEsol+U search for the lowest filling of the orbitals (40 atoms, 4 k-points, spin-polarised, light settings): 28 s on 4 vCPUs (AMD EPYC).", "PBEsol+U relaxation (40 atoms, 12 k-points, spin-polarised, 5 steps): 18 s on 16 vCPUs (AMD EPYC).", "PBEsol+U single point with band energies, 3 runs (40 atoms, 60 k-points, spin-polarised): from 36 s (bands at 17 k-points) to 54 s (bands at 34 k-points) on 16 vCPUs (AMD EPYC), summing to 2.3 min.", "PBEsol+U DFPT permittivity and Born charges with their ground state (40 atoms, 24 k-points, further k-points of its own for the field's response, spin-polarised): 2.0 min on 16 vCPUs (AMD EPYC).", "phono3py and FourPhonon, phonon Boltzmann transport with three-phonon scattering and randomly sampled four-phonon processes, after a fit of force constants to given forces (40 atoms, 105 three-phonon q-points): 8.0 min on 16 vCPUs (AMD EPYC).", "Together these used 19 vCPU-hours."]}}